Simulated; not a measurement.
{"formula": "LaSc4Se6", "space_group": "Cmcm", "property": "Bader charges", "method": {"name": "r²SCAN, with Bader's analysis of the density", "program": "our DFT code", "known_error": "In our tests on over 100 crystals, our DFT code's and VASP's mean charges of an element differed by 0.01 e in the median, and by about 0.3 e at most, in perchlorates, where our DFT code's match a calculation with all the electrons."}, "notes": ["Sites are numbered by element in the order of the structure's list, and are given only where an element's atoms differ by 0.05 e or more.", "A Bader charge is not an oxidation state: in a salt it's usually smaller, and in an alloy it also counts how the atoms share the space.", "Our own script averages the atoms' charges, and gives any maximum of the density on a bond between two like atoms of a non-metal or metalloid to those atoms.", "Electrons between the atoms, as in an electride, count as an atom's unless the density has a maximum there."], "structure": {"cell": {"a": 3.929, "b": 12.754, "c": 19.952}, "sites": [["La", "4c", 0, 0.1551, 0.25], ["Sc", "8f", 0, 0.0943, 0.623], ["Sc", "8f", 0, 0.3571, 0.5381], ["Se", "4a", 0, 0, 0], ["Se", "4c", 0, 0.83, 0.25], ["Se", "8f", 0, 0.2677, 0.0877], ["Se", "8f", 0, 0.4573, 0.6585]], "relaxed_in": "r²SCAN", "starting_structure": "a calculated one from the Alexandria database"}, "values": {"mean_charges_e": {"La": 1.8, "Sc": 1.65, "Se": -1.4}, "charges_of_unlike_sites_e": {"Sc1": 1.68, "Sc2": 1.62, "Se1": -1.52, "Se2": -1.24, "Se3": -1.5, "Se4": -1.32}, "mean_basin_volumes_Å3": {"La": 21.4, "Sc": 11.4, "Se": 30.5}}, "ground_state": {"method": "r²SCAN", "program": "our DFT code", "energy_above_hull_meV_per_atom": 18, "magnetic_order": "none"}, "run_times": {"this_property": ["Our DFT code, r²SCAN single point with Bader charges (22 atoms, 216 k-points): 62 s on 16 vCPUs (Intel Xeon)."]}}